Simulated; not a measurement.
{"formula": "C17H17O5P", "space_group": "P2_1", "property": "relaxed structure and formation energy", "method": {"name": "r²SCAN+rVV10", "program": "dft", "known_error": "On molecular and organic crystals with hydrogen in our tests, none with a Hubbard U, it put 14 formation energies 0.1 eV per atom below their measured enthalpies, and made volumes 5% too small, on average. Its competing phases and elements may have used any of our builds. Put on one zero, their energies agreed within 0.13 meV per atom in nine of ten, but about one magnetic run in fifty ended in another state."}, "notes": ["The hull is built from a list of measured and predicted phases of these elements, in the same method. Most of those were relaxed by a learned potential and then loosely by DFT, which in a few left the potential's cell as it was.", "The formation energy leaves out zero-point energy, which matters with so much hydrogen.", "The cohesive energy is relative to free atoms, and not to free molecules.", "An organic compound can lie far above the hull and still keep, since its bonds change only over high barriers.", "The groups are judged by their atoms' distances, and leave out bonds to metals.", "A label such as C1 counts that element's sites, in the structure's order.", "The formation energy is relative to graphite, H₂ molecules, black P (measured enthalpies usually start from red P or else from white P, which lies higher) and O₂ molecules.", "Our list of phases has no other structure of this formula, so none was compared.", "In a crystal of molecules, the gap in r²SCAN+rVV10 was typically 35 to 45% narrower than by G₀W₀ in our tests."], "structure": {"cell": {"a": 10.508, "b": 7.091, "c": 10.513, "beta": 104.83}, "sites": [["C", "2a", -0.0013, 0, 0.1122], ["C", "2a", 0.0893, 0.4295, 0.2957], ["C", "2a", 0.2426, 0.234, 0.8383], ["C", "2a", 0.2674, 0.0178, 0.4404], ["C", "2a", 0.2665, 0.0518, 0.5701], ["C", "2a", 0.2988, 0.7681, 0.0264], ["C", "2a", 0.3022, 0.2576, 0.9821], ["C", "2a", 0.322, 0.7712, 0.902], ["C", "2a", 0.3322, 0.1409, 0.375], ["C", "2a", 0.3343, 0.2075, 0.6367], ["C", "2a", 0.3419, 0.2371, 0.7754], ["C", "2a", 0.3977, 0.2979, 0.4401], ["C", "2a", 0.4007, 0.3296, 0.5709], ["C", "2a", 0.4026, 0.7598, 0.1407], ["C", "2a", 0.4471, 0.2674, 0.9987], ["C", "2a", 0.4514, 0.7712, 0.8886], ["C", "2a", 0.4701, 0.2602, 0.8736], ["H", "2a", 0.0604, 0.5194, 0.9882], ["H", "2a", 0.0443, 0.5762, 0.8186], ["H", "2a", 0.0723, 0.709, 0.5241], ["H", "2a", 0.0752, 0.2955, 0.3402], ["H", "2a", 0.0983, 0.0504, 0.1208], ["H", "2a", 0.1012, 0.5277, 0.6061], ["H", "2a", 0.1402, 0.5265, 0.3726], ["H", "2a", 0.1441, 0.4105, 0.2217], ["H", "2a", 0.1984, 0.7693, 0.0355], ["H", "2a", 0.2155, 0.8958, 0.3904], ["H", "2a", 0.2169, 0.9543, 0.6207], ["H", "2a", 0.2403, 0.7717, 0.8148], ["H", "2a", 0.3296, 0.1178, 0.2725], ["H", "2a", 0.3825, 0.7506, 0.2366], ["H", "2a", 0.4468, 0.3962, 0.3893], ["H", "2a", 0.4506, 0.4524, 0.6213], ["H", "2a", 0.4706, 0.7724, 0.792], ["P", "2a", 0.0723, 0.2145, 0.7632], ["O", "2a", -0.0053, 0.2998, 0.8603], ["O", "2a", 0.0335, 0.2998, 0.6299], ["O", "2a", 0.0416, -0.0014, 0.7686], ["O", "2a", 0.1329, 0.656, 0.6017], ["O", "2a", 0.2458, 0.2683, 0.0695]], "relaxed_in": "r²SCAN+rVV10", "before_relaxation": {"source": "a measured one from the Crystallography Open Database", "space_group": "P2_1", "cell": {"a": 10.609, "b": 7.421, "c": 10.723, "beta": 103.99}, "sites": [["C", "2a", 0.004, 0, 0.1216], ["C", "2a", 0.0842, 0.4525, 0.2779], ["C", "2a", 0.2466, 0.2333, 0.8428], ["C", "2a", 0.2719, 0.0344, 0.4508], ["C", "2a", 0.2738, 0.0602, 0.5788], ["C", "2a", 0.3019, 0.7593, 0.0276], ["C", "2a", 0.3051, 0.2485, 0.9843], ["C", "2a", 0.3248, 0.7647, 0.9069], ["C", "2a", 0.3312, 0.1544, 0.3873], ["C", "2a", 0.3366, 0.2104, 0.6433], ["C", "2a", 0.3438, 0.2331, 0.7812], ["C", "2a", 0.3928, 0.3008, 0.4497], ["C", "2a", 0.3976, 0.3296, 0.5793], ["C", "2a", 0.4039, 0.7498, 0.1381], ["C", "2a", 0.4489, 0.257, 0.9993], ["C", "2a", 0.4519, 0.7644, 0.8929], ["C", "2a", 0.4713, 0.2493, 0.8768], ["H", "2a", 0.0181, 0.5335, 0.9675], ["H", "2a", 0.0551, 0.5564, 0.8354], ["H", "2a", 0.068, 0.7077, 0.537], ["H", "2a", 0.079, 0.329, 0.303], ["H", "2a", 0.091, 0.0385, 0.1605], ["H", "2a", 0.102, 0.5597, 0.607], ["H", "2a", 0.1234, 0.5233, 0.3521], ["H", "2a", 0.136, 0.4604, 0.216], ["H", "2a", 0.2168, 0.7621, 0.036], ["H", "2a", 0.2298, 0.9344, 0.4075], ["H", "2a", 0.2334, 0.9778, 0.6218], ["H", "2a", 0.2556, 0.7686, 0.8347], ["H", "2a", 0.3295, 0.136, 0.3011], ["H", "2a", 0.3875, 0.744, 0.2194], ["H", "2a", 0.4322, 0.3827, 0.4055], ["H", "2a", 0.4417, 0.4286, 0.622], ["H", "2a", 0.4687, 0.7691, 0.8118], ["P", "2a", 0.0768, 0.2232, 0.7703], ["O", "2a", 0.0045, 0.3071, 0.8674], ["O", "2a", 0.0401, 0.3034, 0.642], ["O", "2a", 0.0447, 0.0195, 0.7782], ["O", "2a", 0.1212, 0.6641, 0.5973], ["O", "2a", 0.2493, 0.2532, 0.0698]]}}, "values": {"formation_energy_eV_per_atom": -0.305, "energy_above_hull_meV_per_atom": 202, "cohesive_energy_eV_per_atom": 5.02, "band_gap_eV": 2.11, "gap_is_direct": false, "least_direct_gap_eV": 2.14, "density_g_per_cm3": 1.46, "volume_Å3_per_atom": 9.47, "magnetic_order": "none", "covalent_groups_of_non_metals_per_formula_unit": {"C17H15O4P": 1, "H2O": 1}, "dimensions_of_bonding": 0, "is_polar": true, "nearest_neighbours_Å": {"H–O": 0.97, "C–H": 1.08, "C–O": 1.22, "C–C": 1.37, "P–O": 1.48}, "neighbours": {"C1 and C2": "3 H at 1.09 Å and 1 O at 1.45 Å", "C3": "2 C at 1.37 and 1.49 Å (108° apart) and 1 P at 1.77 Å", "C4, C5, C6, C8, C9, C12, C13, C14 and C16": "1 H at 1.08 to 1.09 Å and 2 C at 1.38 to 1.40 Å (C–C–C 118 to 121°)", "C7": "1 O at 1.22 Å and 2 C at 1.49 Å", "C10, C11, C15 and C17": "3 C at 1.37 to 1.49 Å", "H1, H2, H4, H5, H7, H8, H9, H10, H11, H12, H13, H14, H15, H16 and H17": "1 C at 1.08 to 1.09 Å", "H3 and H6": "1 O at 0.97 Å, facing 1 O at 1.81 to 1.83 Å (O–H···O 173 to 175°)", "P": "3 O (1 at 1.48, 1 at 1.57 and 1 at 1.58 Å) and 1 C at 1.77 Å", "O1 and O3": "1 C at 1.45 Å and 1 P at 1.57 to 1.58 Å (C–O–P 119 to 120°)", "O2": "1 P at 1.48 Å", "O4": "2 H at 0.97 Å (104° apart)", "O5": "1 C at 1.22 Å"}, "lowest_mixture_of_other_formulas": [{"formula": "CH4", "space_group": "I-43m", "share_of_atoms": 0.375, "formation_energy_eV_per_atom": -0.258, "structure_is_from": "the Materials Project"}, {"formula": "C", "share_of_atoms": 0.35}, {"formula": "(H3PO4)2·H2O", "space_group": "P2_1/c", "share_of_atoms": 0.237, "formation_energy_eV_per_atom": -1.559, "structure_is_from": "the Materials Project"}, {"formula": "H2O", "space_group": "R-3", "share_of_atoms": 0.037, "formation_energy_eV_per_atom": -1.067, "structure_is_from": "the Materials Project"}], "energy_above_that_mixture_meV_per_atom": 202}, "measured": ["Measured at an unlisted temperature: a = 10.609 Å, b = 7.421 Å, c = 10.723 Å and β = 103.99° (Pan et al., Chemical communications (Cambridge, England), 2010; COD 7105282). The relaxed volume is 7.6% smaller. In the measured cell, the relaxed fractional coordinates put every atom but H within 0.25 Å of its measured place, and every H within 0.48 Å. A measured place of H is often rough, above all where it was found with X-rays, which hardly see H and put it too near the atom that it is bonded to."], "notes_on_the_results": {"notes": ["DFT reaches this structure both by itself and after a learned potential has taken the relaxation's first steps. No distortion of lower symmetry was looked for, except any that an order of spins or orbitals brings, so the crystal may be unstable against one.", "Its volume ends 8% smaller than in the measured structure from which it began. The calculation leaves out thermal and zero-point expansion.", "The strongest bonds, judged by their lengths, form separate C₁₇H₁₅PO₄ and H₂O groups, and the shortest contact between those is H–O at 1.81 Å. Between atoms other than H it is O–O at 2.78 Å.", "No moments survive from a start with parallel spins.", "The band gap is indirect, from the zone-boundary point k = (0.5, 0, 0) to a point near k = (0.5, 0.24, −0.5). The least direct gap lies at the zone-boundary point k = (0.5, 0, 0). Here k is in the reciprocal axes of the conventional cell."]}, "run_times": {"relaxation_and_ground_state": ["The learned potential PET-MAD, first guess at the structure, which DFT may not use (80 atoms): 33 s on 4 vCPUs (Intel Xeon).", "r²SCAN+rVV10 single point, 2 runs (80 atoms, 18 k-points, spin-polarised): 30 to 31 s each on 16 vCPUs.", "r²SCAN+rVV10 relaxation, 4 runs (80 atoms): from 25 s (18 k-points, 2 steps) to 67 s (18 k-points, 14 steps) on 16 vCPUs (Intel Xeon), summing to 3.1 min.", "r²SCAN+rVV10 single point with band energies, 2 runs (80 atoms, 18 k-points): 63 s (bands at 31 k-points) and 91 s (bands at 52 k-points) on 16 vCPUs (Intel Xeon).", "Together these used 1.8 vCPU-hours."]}}